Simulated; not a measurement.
{"formula": "Ni2FeO4", "space_group": "Fd-3m", "property": "phonon-limited electrical resistivity", "method": {"name": "Harmonic phonons and their coupling to each spin's electrons by linear response in PBEsol, without spin–orbit coupling, and then the Boltzmann equation with the spins held in the ground state's order, whose result our own script scales to the converged plasma energies", "program": "dft", "known_error": "It leaves out magnons and disorder of the spins, and in our tests it gave 0.24 to 0.79 times the measured resistivities of seven magnets that are ordered at 300 K, and Fe's current a polarisation of 21%, against 77% measured in a film (arXiv:2412.20531)."}, "notes": ["The mesh of phonons stands for a supercell 11 Å wide.", "The current is shared between the spins by Ziman's formula, as if only phonons scattered, and no collision flipped a spin.", "Magnons and disorder of the spins are left out. They add to the resistivity and mix the two spins' currents, the more so the nearer the ordering temperature is, which isn't calculated here.", "A magnet's phonons are interpolated plainly, with no correction from the mesh for the Fermi surface, which can put λ a fifth or more off.", "These numbers are for spins that are held in order, which can itself make directions differ. If the real crystal orders only below 300 K, or not at all, then at 300 K its current isn't polarised, and any disordered moments may scatter more than the phonons do.", "It's in PBEsol since we don't run r²SCAN's linear response on magnets.", "The remaining notes are on the crystal's structure and ground state.", "Without a U, r²SCAN can turn an insulating oxide or halide with moments into a metal.", "r²SCAN can give a metal moments that are too large, or that the real one lacks, and can choose the wrong order."], "caution": "Some of these results are doubtful; see the notes after them.", "structure": {"origin_choice": 2, "cell": {"a": 8.192}, "sites": [["Ni", "16c", 0, 0, 0], ["Fe", "8b", 0.375, 0.375, 0.375], ["O", "32e", 0.2414, 0.2414, 0.2414]], "relaxed_in": "r²SCAN", "starting_structure": "a calculated one from the Materials Project"}, "values": {"resistivity_300K_microohm_cm": 320, "current_weighted_mean_free_path_300K_nm": 0.9, "currents_spin_polarisation_towards_the_majority_percent": -100, "carriers_by_spin": {"majority": {"has_next_to_no_states_at_fermi_level": true}, "minority": {"plasma_energy_eV": 1.9, "states_at_fermi_level_per_eV_per_atom": 0.4, "electron_phonon_coupling_lambda": 1.11, "transport_electron_phonon_coupling": 1.15}}}, "ground_state": {"method": "r²SCAN", "program": "dft", "energy_above_hull_meV_per_atom": 0, "magnetic_order": "ferrimagnetic"}, "notes_on_the_results": {"notes": ["The values aren't for the structure given, but for the one to which it relaxes again in PBEsol, where its volume is 3.2% smaller. The moments within its atoms' spheres are 24% below the ground state's, and its net moment is 2.00 μB per formula unit, against the ground state's 2.00.", "The mean free path is so short that a real crystal's resistivity would begin to saturate.", "Any mean free path isn't scaled to the converged plasma energies, and its convergence wasn't checked. With an eighth of the points on the mesh for the Fermi surface, the resistivity differs by 1%. For any spin that carries much of the current, the full mesh's density of states is within 3% of the converged one. The phonons' own mesh wasn't refined."]}, "run_times": {"this_property": ["PBEsol single point, 2 runs (14 atoms, spin-polarised): 7 s (4×4×4 k-mesh) and 12 s (9×9×9 k-mesh) on 4 vCPUs (Intel Xeon).", "PBEsol relaxation (14 atoms, 7×7×7 k-mesh, spin-polarised, 5 steps): 5 s on 16 vCPUs (AMD EPYC).", "PBEsol DFPT electron–phonon coupling with its ground state and Boltzmann resistivity (14 atoms, 6×6×6 k-mesh, 2×2×2 q-mesh, 14×14×14 fine k- and q-mesh, spin-polarised): 10 min on 60 vCPUs (AMD EPYC).", "Together these used 10 vCPU-hours."]}}